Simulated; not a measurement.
{"formula": "Mo8Ga40C", "space_group": "R-3", "property": "relaxed structure and formation energy", "method": {"name": "r²SCAN", "program": "dft", "known_error": "On alloys and other crystals with few anions or none in our tests, it missed measured formation enthalpies by 0.05 eV per atom and volumes by 1.5% on average. Its competing phases and elements may have used any of our builds. Put on one zero, their energies agreed within 0.13 meV per atom in nine of ten, but about one magnetic run in fifty ended in another state."}, "notes": ["A learned potential took the relaxation's first steps, and DFT finished it. No distortion of lower symmetry was looked for, except any that an order of spins or orbitals brings, so the crystal may be unstable against one.", "The hull is built from a list of measured and predicted phases of these elements, in the same method. Most of those were relaxed by a learned potential and then loosely by DFT, which in a few left the potential's cell as it was.", "In our tests the cohesive energies of 22 transition metals missed by 0.4 eV per atom on average, and a compound carries its elements' errors in proportion.", "The states at the Fermi level are averaged over about 0.1 eV.", "A label such as Mo1 counts that element's sites, in the structure's order.", "The formation energy is relative to bcc Mo, α-Ga and graphite.", "Our list of phases has no other structure of this formula, so none was compared."], "structure": {"cell": {"a": 13.865, "c": 15.146}, "sites": [["Mo", "6c", 0, 0, 0.29], ["Mo", "18f", 0.0179, 0.3137, 0.0968], ["Ga", "3a", 0, 0, 0], ["Ga", "9d", 0.5, 0, 0.5], ["Ga", "18f", -0.0007, 0.8169, 0.2831], ["Ga", "18f", 0.0079, 0.3199, 0.2674], ["Ga", "18f", 0.0107, 0.1307, 0.1626], ["Ga", "18f", 0.0149, 0.8714, 0.5915], ["Ga", "18f", 0.0165, 0.4842, 0.1606], ["Ga", "18f", 0.0966, 0.5579, 0.6673], ["C", "3b", 0, 0, 0.5]], "relaxed_in": "r²SCAN", "before_relaxation": {"source": "a calculated one from the Materials Project", "space_group": "R-3", "cell": {"a": 13.991, "c": 15.323}, "sites": [["Mo", "6c", 0, 0, 0.2893], ["Mo", "18f", 0.0181, 0.3126, 0.097], ["Ga", "3a", 0, 0, 0], ["Ga", "9d", 0.5, 0, 0.5], ["Ga", "18f", 0.0007, 0.8166, 0.2843], ["Ga", "18f", 0.0094, 0.3167, 0.2676], ["Ga", "18f", 0.0119, 0.13, 0.1613], ["Ga", "18f", 0.0145, 0.8694, 0.5954], ["Ga", "18f", 0.0198, 0.4845, 0.1615], ["Ga", "18f", 0.0947, 0.5593, 0.6693], ["C", "3b", 0, 0, 0.5]]}}, "values": {"formation_energy_eV_per_atom": -0.054, "energy_above_hull_meV_per_atom": 89, "cohesive_energy_eV_per_atom": 3.45, "band_gap_eV": 0.0, "states_at_fermi_level_per_eV_per_atom": 0.37, "unenhanced_sommerfeld_coefficient_mJ_per_K2_per_mol_of_atoms": 0.86, "density_g_per_cm3": 7.05, "volume_Å3_per_atom": 17.15, "magnetic_order": "none", "dimensions_of_bonding": 3, "is_polar": false, "nearest_neighbours_Å": {"Ga–C": 2.35, "Mo–Ga": 2.54, "Ga–Ga": 2.71}, "neighbours": {"Mo1": "9 Ga (3 at 2.54, 3 at 2.60 and 3 at 2.61 Å) [tricapped trigonal prism]", "Mo2": "10 Ga at 2.54 to 2.78 Å", "Ga1": "12 Ga (6 at 2.85 and 6 at 3.02 Å) [cuboctahedron]", "Ga2": "2 Mo at 2.57 Å and 8 Ga at 2.74 to 2.82 Å", "Ga3 and Ga4": "2 Mo at 2.54 to 2.59 Å and 8 Ga at 2.75 to 3.30 Å", "Ga5 and Ga8": "2 Mo at 2.60 to 2.72 Å and 10 Ga at 2.74 to 3.26 Å", "Ga6": "1 C at 2.35 Å, 2 Mo at 2.61 and 2.78 Å and 9 Ga at 2.71 to 3.36 Å", "Ga7": "2 Mo at 2.56 and 2.57 Å and 7 Ga at 2.71 to 2.95 Å", "C": "6 Ga at 2.35 Å [CGa₆ octahedron]"}, "lowest_mixture_of_other_formulas": [{"formula": "MoGa4", "space_group": "Im-3m", "share_of_atoms": 0.816, "formation_energy_eV_per_atom": -0.175, "structure_is_by_analogy": true}, {"formula": "Ga", "share_of_atoms": 0.163}, {"formula": "C", "share_of_atoms": 0.02}], "energy_above_that_mixture_meV_per_atom": 89}, "notes_on_the_results": {"notes": ["The relaxed crystal is itself among the listed phases, one from the Materials Project, and the Materials Project or the COD lists a sample in its space group.", "No lower state came from starting with parallel or opposed spins."]}, "run_times": {"relaxation_and_ground_state": ["The learned potential PET-MAD, first guess at the structure, which DFT may not use (49 atoms): 11 s on 4 vCPUs (AMD EPYC).", "r²SCAN single point, 11 runs: from 16 s to 1.7 min (both of those: 49 atoms, 54 k-points, spin-polarised, light settings) on 16 vCPUs, summing to 8.7 min.", "r²SCAN relaxation (49 atoms, 54 k-points, 7 steps): 26 s on 16 vCPUs (AMD EPYC).", "r²SCAN single point with band energies (49 atoms, 54 k-points, bands at 62 k-points): 68 s on 16 vCPUs (Intel Xeon).", "Together these used 2.8 vCPU-hours."]}}